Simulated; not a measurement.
{"step": "Ir(Me-amd)(CO)2* → Ir(CO)2* + Me-amd*", "covered_by": "B*, 37 in the cell, or 23.0 a nm²", "abbreviations": {"Me-amd": "N,N'-dimethylacetamidinate, C4H9N2"}, "face": "Ir(111)", "about": "Part of a network of reactions for the thermal atomic layer deposition of Ir on itself. The slab was cut from the crystal at rev-vdW-DF2's lattice (a = 3.859 Å), and is 11.1 Å thick, with its lowest 67% of atoms held. In rev-vdW-DF2's tests of this slab with Cl, CO and an adatom, a finer k-mesh than the energies' moved an energy of adsorption by up to 0.02 eV (1.0%), a wider cell (where the site was the same) by 0.05 eV (2.3%), and more held layers by 0.06 eV (2.9%), where the percentages are of those energies' mean size.", "method": "Plane-wave PAW DFT in our DFT code. rev-vdW-DF2 made the structures and vibrations, from starts that learned potentials proposed, and r²SCAN+rVV10, optB88-vdW and RPBE are single points on those structures. optB88-vdW is close kin to rev-vdW-DF2, so their agreement shows little. RPBE has no dispersion, so it binds large fragments too weakly, to the slab and to each other. A star marks what is adsorbed. Energies are electronic, with no zero-point energy unless they say so. PET-MAD ran with D3 dispersion. The slab is Ir150, with its lowest 100 atoms held, in a cell of 1.61 nm² by 32.5 Å, with a dipole correction. Its k-mesh is 2×2 shifted for structures and 3×3 shifted for energies, which are extrapolated from a Gaussian smearing of 0.2 eV. Each energy had a search for lower electronic states. rev-vdW-DF2's also tested for a magnet, and the other methods have spin only where it found one. In a bond or a structure the slab's atoms are marked (s) and the layer's (l), and z is from the slab's highest atom under the layer alone. Atoms count as bonded within 1.22 times the sum of their covalent radii plus 0.1 Å, and hollows of different stacking aren't told apart. Wavenumbers are with the slab held still, so by the reduced mass the stretch of a bond to one of its atoms is too low, by up to about half where that atom is much the lighter. The layer is held still too, so the stretch of a heavy atom's bond to one of its light atoms can be several times too low. The layer serves as the surface. Its atoms stay near their places in the lowest arrangement found in which all touch the slab, and none of the slab's moves by over about 1.8 Å. Each energy is taken against that layer alone. Whatever the equation names is added to the whole layer. Whether such a layer would form, or last at a process's temperature, isn't tested here. Each reactant and product is at its lowest found, in a cell of its own with the whole layer.", "the_layer_alone_in_rev-vdW-DF2": {"copies_by_their_bonds": {"B to 2 Ir": 13, "B to 3 Ir": 13, "B to 1 Ir": 10, "no bond to the slab": 1}, "contacts_of_bonding_length_between_copies": {"B–B": 57}}, "search": "The learned potential PET-MAD began 32 scans, and refined the lowest. Another search began from a low pose of Ir(Me-amd)(CO)2* that DFT had relaxed. DFT tried only the lowest few paths, and a lower one may exist. Moves between sites are taken to be faster than the step.", "known_errors": ["Against 15 barriers of small molecules on Ru, Rh, Ir and NiAl, derived from measurements (three are those of functionals that match molecular beams, one of them RPBE), the mean absolute error was 0.41 eV (46% of the mean size) in rev-vdW-DF2, 0.50 (55%) in r²SCAN+rVV10, 0.35 (39%) in optB88-vdW and 0.16 (18%) in RPBE. On average rev-vdW-DF2 put the 7 from the gas 0.56 eV (77%) too low, the 5 splittings on the surface 0.29 eV (31%) too low and the 3 recombinations 0.28 eV (22%) too high. In rev-vdW-DF2, 29 differences between them of over 0.2 eV (0.87 on average) were 58% off, and 86% had the right sign. So rev-vdW-DF2 missed our pass mark (0.2 eV and 25%, with differences under 50% off and 85% right in sign). RPBE met it. Trends between faces are barely tested. No measured case had a halogen, a precursor or a large ligand, or was on Mo or a silicide.", "In all 26 whole reactions that were checked against tabulated enthalpies (of metal halides, carbonyls and RuO₄), all four methods put the way from the gaseous precursor to the film too far uphill, by a mean 1.6 to 1.9 eV a molecule (47% to 57% of the mean size). Their spread doesn't show this error, and how it's shared among the steps is unknown.", "That check is of clean faces. Among spectators only two values were checked, water's binding among O on Ru and CO's barrier to burning among O on Rh (with 0.44 of a layer, against the measured 0.5), and the mean absolute error was 0.18 eV (20% of the mean size) in rev-vdW-DF2, 0.33 (37%) in r²SCAN+rVV10, 0.18 (21%) in optB88-vdW and 0.27 (30%) in RPBE. These are too few for a pass.", "A lower arrangement may exist. A fragment that is no step's reactant has seldom had such a start.", "Of 161 random states and tops on covered faces, a search twice as long from another seed found one lower by over 0.1 eV for 29 (18%), by 1.12 eV at most, and only a higher one for 25. It found one for 1 of the 2 that had none.", "In 14 random cases with no spin in the narrower cells, VASP's r²SCAN+rVV10 gave the saddles' heights over their two ends within 0.008 eV of this program's on average (1.0% of their mean size), and 0.04 eV at worst."], "outcome": "The top is a saddle that was converged on DFT's forces, with a negative curvature along its mode. DFT relaxations from its two sides gave the structures before and after it. Those could stop at 0.05 eV/Å, so either may be a shelf and no true minimum. It's the highest point of a path of several stages, not all of which DFT followed. The reactants are still whole on both sides of this saddle, so it only changes how they're bound. ", "top_above_the_reactants_eV": {"covered": {"r²SCAN+rVV10": 2.16, "optB88-vdW": 2.07, "RPBE": 1.9}, "clean": {"rev-vdW-DF2": 0.31, "r²SCAN+rVV10": 0.24, "optB88-vdW": 0.33, "RPBE": 0.81}}, "top_above_the_free_molecule_eV": {"covered": {"r²SCAN+rVV10": -1.69, "optB88-vdW": -1.52, "RPBE": 0.41, "signs": "differ, but only by RPBE's"}, "clean": {"rev-vdW-DF2": -3.08, "r²SCAN+rVV10": -3.71, "optB88-vdW": -3.03, "RPBE": -0.65}}, "rise_of_the_top_from_the_clean_face_eV": {"r²SCAN+rVV10": 2.02, "optB88-vdW": 1.51, "RPBE": 1.06, "signs": "agree"}, "rates": {"about": "By transition-state theory, at kT/h over the highest in free energy of the top and the two sides, with no tunnelling, diffusion or count of equivalent paths. Where two fragments meet, a constant is per site, and is to be multiplied by both coverages. The adsorbate's atoms vibrate harmonically on a rigid slab, with imaginary modes and those under 50 cm⁻¹ raised to that, which understates the entropy of what is loosely bound. They leave out the layer's own vibrations and the entropy of its arrangements. The products apart have no energy here, so no rise to them is counted.", "°C": [200, 300, 400], "forward": {"rev-vdW-DF2_zero_point_change_to_the_top_eV": -0.06, "rev-vdW-DF2_prefactor_over_the_top_at_300_°C_per_s": "2.6e+13", "log10_rate_constant_per_s": {"rev-vdW-DF2": [-7.4, -3.7, -1.1], "r²SCAN+rVV10": [-9.0, -5.0, -2.3], "optB88-vdW": [-8.0, -4.2, -1.5], "RPBE": [-6.2, -2.7, -0.2], "range_without_RPBE": [1.3, 1.2]}}, "from_the_gas": {"about": "Of an ideal gas that is trapped at every collision, and then either leaves or takes this step, on 15 sites a nm².", "collisions_per_site_and_s_at_10_Pa": [4400.0, 4000.0, 3700.0], "log10_chance_per_collision": {"rev-vdW-DF2": [0.0, 0.0, 0.0], "r²SCAN+rVV10": [0.0, 0.0, 0.0], "optB88-vdW": [0.0, 0.0, 0.0], "RPBE": [-12.3, -11.4, -10.7], "range": [12.3, 11.4, 10.7], "range_without_RPBE": [0.0, 0.0, 0.0]}}}, "in_rev-vdW-DF2": {"apart": {"Ir(Me-amd)(CO)2*": "Ir to 4 B; N to 1 B"}, "along_the_path": {"before": {"eV_against_the_top_on_the_structures_mesh": -0.09, "parting_Ir1–N12_Å": 2.18, "bonded": "Ir to 3 B; N to 1 B"}, "top": {"eV_against_the_top_on_the_structures_mesh": 0.0, "parting_Ir1–N12_Å": 2.19, "bonded": "Ir to 3 B; N to 1 B"}, "after": {"eV_against_the_top_on_the_structures_mesh": -1.57, "parting_Ir1–N12_Å": 2.19, "bonded": "Ir to 5 B; N to 1 B"}}, "at_the_top": {"bonds_to_the_slab_Å": {"Ir1–B(l)": [2.19, 2.3, 2.3], "N6–B(l)": [1.52]}, "own_bonds_Å": {"N6–C7": 1.42, "C7–C8": 1.49, "Ir1–N12": 2.19, "C7–N12": 1.29, "N12–C13": 1.45, "Ir1–C17": 1.92, "C17–O18": 1.15, "Ir1–C19": 1.86, "C19–O20": 1.16}, "bader_charge_e": -0.14, "bader_charges_e": {"Ir1": 0.53, "C2": 0.3, "N6": -1.26, "C7": 1.0, "C8": 0.01, "N12": -1.14, "C13": 0.33, "C17": 0.96, "O18": -1.1, "C19": 0.99, "O20": -1.1}, "work_function_eV": {"the_layer_alone": 5.33, "with_it": 4.14}, "wavenumbers_cm-1": "65i 46 55 62 71 78 86 95 105 110 126 129 138 192 205 238 288 299 325 349 390 417 434 439 472 497 521 575 661 814 943 985 1033 1083 1087 1101 1119 1149 1259 1343 1384 1393 1411 1419 1428 1430 1445 1447 1646 1977 2011 2917 2930 2932 2988 3000 3004 3033 3034 3054"}}, "notes": ["Ir(Me-amd)(CO)2* is bound differently on the clean face (Ir to 3 Ir; C to 1 Ir (×2)), so the two faces' values are of unlike states."], "doubts": ["Some of these results are doubtful; see the notes after them."], "notes_on_the_results": {"doubts": ["Ir(Me-amd)(CO)2* moves an atom of the slab or the layer by 1.29 Å, so it doesn't simply lie on the face as that was cut."]}, "run_times": ["a search for a fragment's layers with the learned potential PET-MAD (188 atoms): 7,810 s on 16 vCPUs (Intel Xeon).", "anneals by molecular dynamics, and relaxations with a learned potential, and not DFT (187 atoms): 65 s on one shared H100.", "relaxations with a learned potential, and not DFT (187 atoms): 2 s on one shared H100.", "rev-vdW-DF2 relaxation of a slab in our DFT code, 5 runs (187 atoms): 374 to 1,548 s each on 16 vCPUs (AMD EPYC, Intel Xeon).", "a run of our DFT code that needed more memory, 2 runs (187 atoms): 269 to 384 s each on 16 vCPUs (AMD EPYC).", "rev-vdW-DF2 single point on a slab in our DFT code, with a search for lower electronic states, 3 runs (187 to 207 atoms): 719 to 2,586 s each on 32 vCPUs (AMD EPYC, Intel Xeon).", "a search for a fragment's poses with the learned potential PET-MAD (207 atoms): 3,785 s on 16 vCPUs (AMD EPYC).", "a search for a step's saddles with the learned potential PET-MAD, 2 runs (207 atoms): 5,081 to 5,650 s each on 16 vCPUs (AMD EPYC, Intel Xeon).", "rev-vdW-DF2 search for a saddle and its ends in our DFT code, with the learned potential PET-MAD choosing the steps, 2 runs (207 atoms): 26,224 to 29,927 s each on 16 vCPUs (Intel Xeon).", "r²SCAN+rVV10 single point on a slab in our DFT code, with a search for lower electronic states (187 atoms): 989 s on 16 vCPUs (AMD EPYC).", "optB88-vdW single point on a slab in our DFT code, with a search for lower electronic states (187 atoms): 411 s on 16 vCPUs (AMD EPYC).", "RPBE single point on a slab in our DFT code, with a search for lower electronic states (187 atoms): 349 s on 16 vCPUs (AMD EPYC).", "rev-vdW-DF2 single point on a slab in our DFT code, with a search for lower electronic states (187 atoms): 112 s on 16 vCPUs (AMD EPYC).", "r²SCAN+rVV10 single point on a slab in our DFT code, with a search for lower electronic states (207 atoms): 580 s on 32 vCPUs (AMD EPYC).", "optB88-vdW single point on a slab in our DFT code, with a search for lower electronic states (207 atoms): 239 s on 32 vCPUs (Intel Xeon).", "RPBE single point on a slab in our DFT code, with a search for lower electronic states (207 atoms): 144 s on 32 vCPUs (AMD EPYC).", "rev-vdW-DF2 force constants of an adsorbate by finite differences in our DFT code, 4 runs (207 atoms): 1,955 to 6,971 s each on 16 vCPUs (AMD EPYC, Intel Xeon)."]}